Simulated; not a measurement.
{"formula": "Pd2Au3Al2", "space_group": "C2/m", "property": "relaxed structure and formation energy", "method": {"name": "r²SCAN", "program": "our DFT code", "known_error": "On alloys and other crystals with few anions or none in our tests, it missed measured formation enthalpies by 0.05 eV per atom and volumes by 1.5% on average. Its competing phases and elements may have used any of our builds. Put on one zero, their energies agreed within 0.13 meV per atom in nine of ten, but about one magnetic run in fifty ended in another state."}, "notes": ["A learned potential took the relaxation's first steps, and DFT finished it. No distortion of lower symmetry was looked for, except any that an order of spins or orbitals brings, so the crystal may be unstable against one.", "The values with spin–orbit coupling rest on a further run, with no atom moved. All the others leave it out. In our tests on six compounds, our DFT code and VASP differed by 0.01 eV per atom on average in the coupling's effect on the formation energy.", "The hull is built from a list of measured and predicted phases of these elements, in the same method. Most of those were relaxed by a learned potential and then loosely by DFT, which in a few left the potential's cell as it was.", "In our tests the cohesive energies of 22 transition metals missed by 0.4 eV per atom on average, and a compound carries its elements' errors in proportion.", "The states at the Fermi level are averaged over about 0.1 eV.", "A label such as Au1 counts that element's sites, in the structure's order.", "The formation energy is relative to fcc Pd (ferromagnetic in r²SCAN, unlike the real metal; the moments lower that metal by about 10 meV per Pd atom), fcc Au and fcc Al.", "Our list of phases has no other structure of this formula, so none was compared."], "structure": {"cell": {"a": 8.562, "b": 4.047, "c": 6.533, "beta": 102.38}, "sites": [["Pd", "4i", 0.4029, 0, 0.2381], ["Au", "2a", 0, 0, 0], ["Au", "4i", 0.1382, 0, 0.4334], ["Al", "4i", 0.2933, 0, 0.8326]], "relaxed_in": "r²SCAN", "before_relaxation": {"source": "a calculated one from the Alexandria database", "space_group": "C2/m", "cell": {"a": 8.621, "b": 4.074, "c": 6.644, "beta": 102.48}, "sites": [["Pd", "4i", 0.4011, 0, 0.2354], ["Au", "2a", 0, 0, 0], ["Au", "4i", 0.1379, 0, 0.4326], ["Al", "4i", 0.2945, 0, 0.8298]]}}, "values": {"formation_energy_eV_per_atom": -0.483, "energy_above_hull_meV_per_atom": 50, "cohesive_energy_eV_per_atom": 4.15, "band_gap_eV": 0.0, "states_at_fermi_level_per_eV_per_atom": 0.26, "unenhanced_sommerfeld_coefficient_mJ_per_K2_per_mol_of_atoms": 0.61, "density_g_per_cm3": 12.88, "volume_Å3_per_atom": 15.8, "magnetic_order": "none", "formation_energy_with_spin_orbit_eV_per_atom": -0.495, "band_gap_with_spin_orbit_eV": 0.0, "states_at_fermi_level_with_spin_orbit_per_eV_per_atom": 0.26, "dimensions_of_bonding": 3, "is_polar": false, "nearest_neighbours_Å": {"Pd–Al": 2.61, "Au–Al": 2.66}, "neighbours": {"Pd": "4 Al (3 at 2.61 and 1 at 2.74 Å) and 7 Au at 2.79 to 3.02 Å", "Au1": "6 Al (4 at 2.76 and 2 at 2.95 Å), 4 Pd at 2.79 Å and 2 Au at 2.82 Å [cuboctahedron]", "Au2": "3 Al (1 at 2.66 and 2 at 2.81 Å), 4 Au (1 at 2.69, 2 at 2.79 and 1 at 2.82 Å) and 5 Pd (1 at 2.83, 2 at 2.95 and 2 at 3.02 Å) [cuboctahedron]", "Al": "4 Pd (3 at 2.61 and 1 at 2.74 Å) and 6 Au at 2.66 to 2.95 Å"}, "shortest_distances_of_other_pairs_Å": {"Al–Al": 3.18, "Pd–Pd": 3.47}, "lowest_mixture_of_other_formulas": [{"formula": "PdAuAl", "space_group": "P-62m", "share_of_atoms": 0.857, "formation_energy_eV_per_atom": -0.622, "structure_is_by_analogy": true}, {"formula": "Au", "share_of_atoms": 0.143}], "energy_above_that_mixture_meV_per_atom": 50}, "notes_on_the_results": {"notes": ["No lower state came from starting with parallel spins."]}, "run_times": {"relaxation_and_ground_state": ["The learned potential PET-MAD, first guess at the structure, which DFT may not use (7 atoms): 12 s on 4 vCPUs (AMD EPYC).", "Our DFT code, r²SCAN single point, 4 runs (7 atoms): from 8 s (300 k-points, light settings) to 17 s (300 k-points, spin-polarised, light settings) on 4 vCPUs (AMD EPYC), summing to 47 s.", "Our DFT code, r²SCAN single point (7 atoms, 810 k-points): 7 s on 16 vCPUs (AMD EPYC).", "Our DFT code, r²SCAN relaxation, 2 runs (7 atoms, 5 steps): 11 s (400 k-points) and 14 s (810 k-points) on 16 vCPUs (AMD EPYC).", "Our DFT code, r²SCAN single point with band energies (7 atoms, 400 k-points, bands at 533 k-points): 11 s on 16 vCPUs (AMD EPYC).", "Our DFT code, r²SCAN single point with density of states (7 atoms, 192 k-points, 1,536-point k-mesh for the density of states): 8 s on 16 vCPUs (AMD EPYC).", "Our DFT code, r²SCAN+SOC single point with density of states (7 atoms, 192 k-points, 1,536-point k-mesh for the density of states): 34 s on 16 vCPUs (AMD EPYC).", "Together these used 27 vCPU-minutes."]}}